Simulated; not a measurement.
{"formula": "Rh2AuIn2", "space_group": "P4/mbm", "property": "Bader charges", "method": {"name": "r²SCAN, with Bader's analysis of the density", "program": "our DFT code", "known_error": "In our tests on over 100 crystals, our DFT code's and VASP's mean charges of an element differed by 0.01 e in the median, and by about 0.3 e at most, in perchlorates, where our DFT code's match a calculation with all the electrons."}, "notes": ["A Bader charge is not an oxidation state: in a salt it's usually smaller, and in an alloy it also counts how the atoms share the space.", "Our own script averages the atoms' charges, and gives any maximum of the density on a bond between two like atoms of a non-metal or metalloid to those atoms.", "Electrons between the atoms, as in an electride, count as an atom's unless the density has a maximum there.", "The values leave out spin–orbit coupling."], "values": {"mean_charges_e": {"Rh": -0.56, "Au": -0.37, "In": 0.75}, "mean_basin_volumes_Å3": {"Rh": 17.7, "Au": 21.5, "In": 15.5}}, "structure": {"cell": {"a": 7.417, "c": 3.191}, "sites": [["Rh", "4g", 0.1369, 0.6369, 0], ["Au", "2a", 0, 0, 0], ["In", "4h", 0.3381, 0.8381, 0.5]], "relaxed_in": "r²SCAN", "starting_structure": "a calculated one from the Alexandria database"}, "ground_state": {"method": "r²SCAN", "program": "our DFT code", "energy_above_hull_meV_per_atom": 95, "magnetic_order": "none"}, "run_times": {"this_property": ["Our DFT code, r²SCAN single point with Bader charges (10 atoms, 500 k-points): 36 s on 4 vCPUs (Intel Xeon)."]}}